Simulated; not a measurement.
{"formula": "Ba8RhPtAu2", "space_group": "P2/m", "property": "relaxed structure and formation energy", "method": {"name": "r²SCAN", "program": "our DFT code", "known_error": "On alloys and other crystals with few anions or none in our tests, it missed measured formation enthalpies by 0.05 eV per atom and volumes by 1.5% on average. Its competing phases and elements may have used any of our builds. Put on one zero, their energies agreed within 0.13 meV per atom in nine of ten, but about one magnetic run in fifty ended in another state."}, "notes": ["A learned potential took the relaxation's first steps, and DFT finished it. No distortion of lower symmetry was looked for, except any that an order of spins or orbitals brings, so the crystal may be unstable against one.", "The values with spin–orbit coupling rest on a further run, with no atom moved. All the others leave it out. In our tests on six compounds, our DFT code and VASP differed by 0.01 eV per atom on average in the coupling's effect on the formation energy.", "The hull is built from a list of measured and predicted phases of these elements, in the same method. Most of those were relaxed by a learned potential and then loosely by DFT, which in a few left the potential's cell as it was.", "In our tests the cohesive energies of 22 transition metals missed by 0.4 eV per atom on average, and a compound carries its elements' errors in proportion.", "The states at the Fermi level are averaged over about 0.1 eV.", "A label such as Ba1 counts that element's sites, in the structure's order.", "The formation energy is relative to bcc Ba, fcc Rh, fcc Pt and fcc Au.", "Our list of phases has no other structure of this formula, so none was compared."], "structure": {"cell": {"a": 7.583, "b": 9.415, "c": 7.659, "beta": 90.56}, "sites": [["Ba", "2m", 0.2714, 0, 0.2973], ["Ba", "2n", 0.2789, 0.5, 0.3038], ["Ba", "4o", 0.2031, 0.2449, 0.8201], ["Rh", "1a", 0, 0, 0], ["Pt", "1b", 0, 0.5, 0], ["Au", "2l", 0.5, 0.2479, 0.5]], "relaxed_in": "r²SCAN", "before_relaxation": {"source": "a calculated one from the Alexandria database", "space_group": "P2/m", "cell": {"a": 7.572, "b": 9.461, "c": 7.766, "beta": 90.46}, "sites": [["Ba", "2m", 0.2576, 0, 0.3114], ["Ba", "2n", 0.2647, 0.5, 0.3161], ["Ba", "4o", 0.217, 0.2456, 0.8317], ["Rh", "1a", 0, 0, 0], ["Pt", "1b", 0, 0.5, 0], ["Au", "2l", 0.5, 0.2482, 0.5]]}}, "values": {"formation_energy_eV_per_atom": -0.536, "energy_above_hull_meV_per_atom": 0, "cohesive_energy_eV_per_atom": 3.39, "band_gap_eV": 0.0, "states_at_fermi_level_per_eV_per_atom": 0.47, "unenhanced_sommerfeld_coefficient_mJ_per_K2_per_mol_of_atoms": 1.12, "density_g_per_cm3": 5.44, "volume_Å3_per_atom": 45.57, "magnetic_order": "none", "formation_energy_with_spin_orbit_eV_per_atom": -0.519, "band_gap_with_spin_orbit_eV": 0.0, "states_at_fermi_level_with_spin_orbit_per_eV_per_atom": 0.49, "dimensions_of_bonding": 3, "is_polar": false, "nearest_neighbours_Å": {"Ba–Rh": 3.05, "Ba–Pt": 3.13, "Ba–Au": 3.26}, "neighbours": {"Ba1": "1 Rh at 3.05 Å and 2 Au at 3.29 Å", "Ba2": "1 Pt at 3.13 Å and 2 Au at 3.26 Å", "Ba3": "1 Rh at 3.10 Å, 1 Pt at 3.17 Å and 1 Au at 3.34 Å", "Rh": "6 Ba (2 at 3.05 and 4 at 3.10 Å) [octahedron, angles 84 to 96°]", "Pt": "6 Ba (2 at 3.13 and 4 at 3.17 Å) [octahedron, angles 82 to 98°]", "Au": "6 Ba (2 at 3.26, 2 at 3.29 and 2 at 3.34 Å) [octahedron]"}, "lowest_mixture_of_other_formulas": [{"formula": "Ba6RhAu2", "space_group": "P2_1/c", "share_of_atoms": 0.75, "formation_energy_eV_per_atom": -0.472, "structure_is_from": "OQMD"}, {"formula": "Ba2Pt", "space_group": "R-3m", "share_of_atoms": 0.25, "formation_energy_eV_per_atom": -0.723, "structure_is_from": "Alexandria"}], "energy_above_that_mixture_meV_per_atom": -1}, "notes_on_the_results": {"notes": ["No lower state came from starting with parallel spins."]}, "run_times": {"relaxation_and_ground_state": ["The learned potential PET-MAD, first guess at the structure, which DFT may not use (12 atoms): 12 s on 4 vCPUs (Intel Xeon).", "Our DFT code, r²SCAN single point, 2 runs (12 atoms): 27 s (72 k-points, light settings) and 45 s (3×3×3 k-mesh, spin-polarised) on 4 vCPUs (AMD EPYC).", "Our DFT code, r²SCAN single point, 2 runs (12 atoms, 72 k-points, spin-polarised, light settings): 14 to 19 s each on 16 vCPUs (AMD EPYC).", "Our DFT code, r²SCAN relaxation, 3 runs (12 atoms): from 13 s (160 k-points, 2 steps) to 36 s (72 k-points, 8 steps) on 16 vCPUs (AMD EPYC), summing to 73 s.", "Our DFT code, r²SCAN single point with band energies (12 atoms, 90 k-points, bands at 138 k-points): 27 s on 16 vCPUs (AMD EPYC).", "Our DFT code, r²SCAN single point with density of states (12 atoms, 32 k-points, 256-point k-mesh for the density of states): 15 s on 16 vCPUs (AMD EPYC).", "Our DFT code, r²SCAN+SOC single point with density of states (12 atoms, 32 k-points, 256-point k-mesh for the density of states): 83 s on 16 vCPUs (AMD EPYC).", "Together these used 67 vCPU-minutes."]}}